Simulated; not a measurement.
{"material": "amorphous Ge₃₄Sb₃₄Se₃₂", "nominal_atomic_percent": {"Ge": 34.0, "Sb": 34.0, "Se": 32.0}, "how_its_cells_were_made": "A learned potential (a NEP) cooled 6 melts of about 100 atoms (starting temperature 1200 K) at 0.7 K/ps, under 0.3 GPa, and another, PET-MAD, annealed them. VASP, in r²SCAN+rVV10 without spin, then relaxed each glass's atoms and volume at 0 K. The melts were cooled under a load, which was chosen to bring six trial glasses near their measured densities. So fast a quench leaves more disorder than a real glass has, and the composition may really crystallise or unmix.", "cell": "Number 5 of 6. One cell's values scatter about the glass's.", "atoms_in_the_cell": {"Ge": 34, "Sb": 34, "Se": 32}, "structure": {"method": "A learned potential's quench, last relaxed in r²SCAN+rVV10 by our DFT code.", "cubic_cell_side_angstrom": 14.067, "positions_angstrom": {"Ge": [[3.27, 6.91, 5.27], [1.92, 11.06, 12.0], [9.53, 11.85, 5.28], [3.38, 7.53, 12.69], [7.25, 12.18, 9.39], [12.0, 8.99, 3.26], [0.14, 0.49, 4.59], [2.79, 4.47, 5.58], [5.42, 1.41, 10.32], [8.27, 13.68, 2.01], [13.36, 13.58, 0.25], [5.13, 3.82, 4.87], [13.29, 13.66, 6.84], [6.44, 12.59, 13.08], [2.29, 12.45, 3.15], [6.44, 6.56, 2.71], [11.69, 11.88, 6.38], [7.07, 2.7, 13.59], [7.45, 4.49, 5.55], [13.71, 2.84, 3.87], [5.62, 7.44, 4.85], [7.92, 1.84, 3.11], [12.96, 10.0, 5.35], [5.49, 13.05, 10.84], [13.63, 10.35, 8.82], [6.65, 4.69, 10.77], [8.84, 3.28, 1.27], [7.3, 10.29, 12.69], [12.93, 3.46, 1.53], [5.44, 7.27, 8.61], [10.18, 6.27, 10.66], [9.55, 9.47, 9.13], [11.99, 5.78, 1.53], [8.21, 13.68, 6.24]], "Sb": [[13.78, 6.68, 11.25], [9.1, 6.04, 2.22], [10.39, 12.25, 2.8], [3.5, 2.59, 11.74], [13.7, 7.26, 0.0], [5.17, 2.08, 7.68], [1.53, 10.54, 5.0], [11.14, 1.79, 0.48], [11.68, 2.61, 11.76], [9.47, 1.78, 5.31], [5.49, 8.74, 11.28], [7.88, 2.31, 11.02], [13.04, 0.15, 10.87], [2.15, 6.09, 0.72], [12.74, 3.39, 6.29], [4.09, 10.69, 6.86], [13.65, 8.13, 7.19], [13.15, 6.65, 3.8], [10.92, 7.16, 7.45], [1.86, 0.52, 10.49], [4.49, 13.0, 0.73], [1.17, 3.36, 0.16], [13.63, 9.96, 1.32], [5.31, 1.42, 3.71], [0.23, 3.81, 11.53], [1.13, 4.13, 7.72], [8.26, 6.96, 13.68], [4.62, 1.83, 0.34], [5.58, 13.75, 6.05], [11.0, 5.4, 5.21], [3.9, 10.97, 10.21], [9.32, 9.22, 2.97], [1.95, 8.23, 3.36], [4.13, 9.91, 2.37]], "Se": [[8.46, 13.79, 13.64], [13.91, 12.87, 2.76], [0.87, 12.23, 7.98], [4.86, 4.78, 2.6], [6.69, 10.42, 7.91], [5.66, 8.2, 1.11], [7.9, 6.68, 10.11], [8.81, 11.21, 10.96], [11.39, 11.31, 8.73], [1.94, 1.67, 8.03], [7.65, 3.05, 7.53], [3.26, 8.1, 7.4], [11.27, 0.62, 3.78], [13.82, 10.35, 11.22], [11.27, 5.0, 9.0], [9.22, 9.43, 13.88], [5.91, 4.89, 13.06], [5.6, 9.86, 4.68], [2.12, 7.32, 10.64], [7.07, 6.8, 6.64], [9.17, 9.51, 5.61], [2.5, 0.1, 4.9], [1.8, 3.83, 3.49], [12.33, 1.05, 8.52], [4.71, 5.03, 9.42], [6.37, 12.35, 2.49], [11.04, 8.46, 10.83], [12.08, 11.5, 13.96], [10.21, 5.34, 12.8], [1.65, 13.13, 13.15], [8.83, 13.73, 8.54], [2.5, 9.57, 13.78]]}}, "density": {"method": "The volume that VASP's r²SCAN+rVV10 gave after the learned potential's quench.", "known_error": "It was about 4% under the measured density in 32 chalcogenide glasses and films.", "g_per_cm3": 5.45}, "thermal_conductivity": {"method": "Calculated by the harmonic theory of Allen and Feldman, in r²SCAN+rVV10 without spin, by our plane-wave PAW DFT code. That relaxed the cell's atoms again at its volume, to 0.003 eV/Å, and found its force constants by perturbation theory, at 300 eV and Γ. They were interpolated to 4×4×4 wavevectors, with the long-ranged forces of the Born charges. A mode's diffusivity sums its couplings to the others by the heat flux, and we gave that sum's delta function a Gaussian's standard deviation of 0.39 meV, which is four spacings of the lower half of the modes. The modes have Bose–Einstein statistics, and the structure is frozen at every temperature. Anharmonicity, the long free paths of sound waves, any electrons' heat and a film's interfaces are left out.", "known_error": "It usually reads low, and it failed its check on changes. For about 35 chalcogenide glasses and films at room temperature, it gave a median of about 0.75 of the measured value, and 0.6 to 1.15 for eight in ten. Most bulk selenides read about 0.7, as did Ge₂Sb₂Te₅, the best-measured film, while one laboratory's films and two Te-rich glasses mostly read high. It followed the changes among bulk Ge–Ga–Se glasses, but among like tellurides it did worse than assuming none. Other temperatures are unchecked, and many such glasses soften or crystallise below 600 K.", "at_300_k_w_per_m_k": 0.189, "along_x_y_and_z_at_300_k_w_per_m_k": [0.178, 0.19, 0.198], "by_temperature_w_per_m_k": {"100 K": 0.173, "150 K": 0.182, "200 K": 0.186, "250 K": 0.188, "300 K": 0.189, "400 K": 0.19, "500 K": 0.19, "600 K": 0.191}}, "dielectric_response": {"method": "Perturbation theory in r²SCAN+rVV10 by our DFT code, on one shifted k-point, with the ions' part from the harmonic modes at Γ. One soft mode can dominate that part in a cell.", "known_error": "These weren't checked against measurements, and defect levels in a quenched cell's gap can inflate them. In 99 chalcogenide cells the electronic constant was a median 6% above that of a method in VASP, and the static one 9%. In this cell, the program warned that the k-points may be too few for this response.", "electronic_dielectric_constant": 20.1, "static_dielectric_constant": 37.1, "mean_born_charges_e": {"Ge": 1.51, "Sb": 0.83, "Se": -2.49}}, "run_times": ["r²SCAN+rVV10 relaxation, perturbation theory with a field and Allen–Feldman sums in our DFT code (100 atoms): 956 s on 16 vCPUs (AMD EPYC)."]}